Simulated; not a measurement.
{"formula": "Na5Cu3HAs4O16", "space_group": "P-1", "property": "magnetic ground state among collinear orders", "method": {"name": "r²SCAN+U (U = 3 eV on Cu)", "program": "dft", "known_error": "It can choose the wrong order, or give one to a crystal that really has none, and on three antiferromagnets of divalent Cu in our tests, r²SCAN with a U made the strongest coupling 1.3 to 1.9 times the measured one. Its competing phases and elements may have used any of our builds. Put on one zero, their energies agreed within 0.13 meV per atom in nine of ten, but about one magnetic run in fifty ended in another state."}, "notes": ["The moments are spins alone, and a site's is that within a sphere whose radius is about 0.4 of its atom's shortest bond.", "A label such as Cu1 counts that element's sites, in the structure's order.", "In our tests on ten oxides and oxychlorides of divalent Cu, the gap in r²SCAN with a U missed measured ones by 0.4 eV on average, and was from 1.0 too narrow to 0.4 too wide."], "caution": "Some of these results are doubtful; see the notes after them.", "structure": {"cell": {"a": 5.277, "b": 8.518, "c": 9.288, "alpha": 63.7, "beta": 89.7, "gamma": 74.74}, "sites": [["Na", "1a", 0, 0, 0], ["Na", "2i", 0.2977, 0.4503, 0.2652], ["Na", "2i", 0.3425, 0.3557, 0.6378], ["Cu", "1f", 0.5, 0, 0.5], ["Cu", "2i", 0.1718, 0.7469, 0.7939], ["H", "1d", 0.5, 0, 0], ["As", "2i", 0.067, 0.8221, 0.4242], ["As", "2i", 0.2574, 0.3097, 0.9776], ["O", "2i", 0.0292, 0.0075, 0.2452], ["O", "2i", 0.0722, 0.6635, 0.0118], ["O", "2i", 0.215, 0.6344, 0.4051], ["O", "2i", 0.2259, 0.2009, 0.5028], ["O", "2i", 0.2618, 0.8384, 0.5632], ["O", "2i", 0.2828, 0.499, 0.8103], ["O", "2i", 0.3565, 0.1478, 0.9099], ["O", "2i", 0.4244, 0.253, 0.1527]], "relaxed_in": "r²SCAN+U (U = 3 eV on Cu)", "starting_structure": "a calculated one from the Materials Project"}, "values": {"magnetic_order": "antiferromagnetic", "kind_of_order_is_decided_in_this_method": true, "net_moment_μB_per_formula_unit": 0.0, "site_moments_μB": {"Cu1": [0.72, -0.72], "Cu2": [0.74, -0.74], "O1": [0.05, -0.05], "O2": [0.07, -0.07], "O4": [0.05, -0.05], "O6": [0.05, -0.05]}, "list_of_orders": [{"order": "the ground state's order (spins opposed in all of the Cu1–Cu2 pairs at 3.44 Å, none at 3.94 Å, none of the Cu2–Cu2 pairs at 4.75 Å and none at 6.85 Å)", "energy_meV_per_magnetic_atom": -7.6}, {"order": "spins opposed in all of the Cu1–Cu2 pairs at 3.44 Å, none at 3.94 Å, none of the Cu2–Cu2 pairs at 4.75 Å and all at 6.85 Å", "energy_meV_per_magnetic_atom": -7.6}, {"order": "spins opposed in all of the Cu1–Cu2 pairs at 3.44 Å, none at 3.94 Å, all of the Cu2–Cu2 pairs at 4.75 Å and none at 6.85 Å", "energy_meV_per_magnetic_atom": -7.3}, {"order": "parallel spins", "energy_meV_per_magnetic_atom": 0}]}, "ground_state": {"method": "r²SCAN+U", "program": "dft", "energy_above_hull_meV_per_atom": 0}, "notes_on_the_results": {"notes": ["By their coarse meshes of k-points, the list's energies can be several meV off.", "Spins are opposed in all of the Cu1–Cu2 pairs at 3.44 Å and in none at 3.94 Å. The spins form alternating (1 1 −1) layers, 3.9 Å apart.", "This is the lowest state found from 18 collinear starts. The list's distances and energies, per Cu, are from rougher runs with fewer k-points, on the structure relaxed from parallel spins. With the full k-points, and relaxed only where that promised a gain, this state lies 7.6 meV per Cu below parallel spins. Relaxing this order promised next to no gain, so its structure is the one to which the parallel start relaxed. The list leaves out further states, from −7.3 up.", "The electrons with a U may settle in several states, and this is the lowest that a search found in this cell."]}}